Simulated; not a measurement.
{"title": "HF replacing H on (*C)₃SiH, with H₂O as the proton's relay, on 4H-SiC(0001), with one H on each top Si atom", "sort": "exchange of an end group", "process": "chemical etching, by neutral molecules or atoms in a vacuum, with no ions, light or solvent", "equation": "(*C)₃SiH + HF(g) + H₂O(g) → (*C)₃SiF + H₂(g) + H₂O(g)", "notation": "A star marks an atom that is bound to the rest of the solid, a dot a dangling bond, and (g) one molecule or atom in the gas.", "surface": "4H-SiC(0001), with one H on each top Si atom.", "molecules": ["HF, hydrogen fluoride", "H₂O, water"], "series": [{"series": "A molecule breaks one of a surface atom's bonds (the proton's relay: H₂O; the surface: 4H-SiC(0001), with one H on each top Si atom; the site: 1; the bond: to H; the atom's end groups: H; the atom's bonds to the solid: 3)", "what_changes": "the etchant", "here": "HF"}, {"series": "A molecule breaks one of a surface atom's bonds (the etchant: HF; the surface: 4H-SiC(0001), with one H on each top Si atom; the site: 1; the bond: to H; the atom's end groups: H; the atom's bonds to the solid: 3)", "what_changes": "the proton's relay", "here": "H₂O"}, {"series": "A molecule breaks one of a surface atom's bonds (the etchant: HF; the proton's relay: H₂O; the atom's end groups: H; the atom's bonds to the solid: 3; the kind of bond: an end group's)", "what_changes": "the surface and its site", "here": "4H-SiC(0001), with one H on each top Si atom; site 1; (*C)₃SiH; bond to H"}], "method": {"slab": "The slab was cut from the bulk crystal, with 4 bilayers and an H-capped back. The lowest bilayer and its H are held. For this record DFT relaxed all but the 36 held atoms of the slab's 120 (Si₄₈C₄₈H₂₄), in a periodic cell of 10.65 by 10.65 Å at 120° (0.98 nm²) that is 27.5 Å high. The cell's sides and the held atoms' places were set beforehand, with our DFT code, another plane-wave PAW code.", "dft": "Plane-wave PAW DFT in VASP 6.6.1, with a cutoff of 500 eV, the Γ point alone, Gaussian smearing of 0.01 eV and a dipole correction. Each gas is one molecule in a box, at the same cutoff. The PAW datasets are VASP's C_GW_new, F_GW_new, H_GW, O_GW_new and Si, whose projectors are applied in real space on slabs. Structures were converged on r²SCAN+rVV10's own forces, to 0.03 eV/Å unless a doubt says otherwise, by our optimiser, in which a learned potential only chooses the next point. Each energy is then a single point from a fresh start, with its total moment held at a whole number. Where a closed shell on a slab had orbitals that polarise easily, or a narrow gap, a start with opposed moments was tried too, and a triplet if that won, if the gap was narrow or, in r²SCAN+rVV10, if one atom had filled and empty levels close together. A molecule with a small gap was tried at other total moments. Other methods began from r²SCAN+rVV10's moments, and on a slab kept an open shell's total. The lowest state is given, and that search can miss a lower one. The values in HSE06-D3(BJ), rev-vdW-DF2 and RPBE are such single points on r²SCAN+rVV10's structures, and not those methods' own minima or saddles. RPBE has no dispersion term, so can put a state that dispersion binds, as it does a large adsorbed molecule, far too high. Short launches in RPBE start each run, seed its spins, and print the charges of r²SCAN+rVV10's orbitals, which they then hold still. Their energies and forces, of which VASP can warn, aren't used. HSE06's exact exchange is on VASP's coarser grid (PRECFOCK = Fast), which by an estimate puts about 1% of such cases off by 0.02 to 0.05 eV, or over 10% of a small value.", "search": "Paths were searched with the potential PET-MAD (PET-MAD-S 1.6, learned from r²SCAN without spin), with D3(BJ) added. From 1 choice of reacting atoms it relaxed 179 poses with the bonds half made, tried to climb from 26 of them to saddles, and drove the bonds from 16 other starts, and found 42 paths, repeats included. 6 of the lowest paths were then tried in DFT. The record gives one that runs downhill from the gas if there is one, and otherwise the lowest, preferring those without side reactions. Each saddle has a negative curvature in DFT, and was followed down on both sides. A lower path, or another reaction altogether, may exist. Any barrier between the gas and the path's start wasn't searched for in DFT. Beside those counts, a second search from 40 new starts, with another learned potential, offered DFT one further path. The lowest product was also sought by a second search, from new starts.", "clusters": "A value “on a cluster” is the slab's in HSE06-D3(BJ), plus the named method's less HSE06-D3(BJ)'s on C3H13FOSi, which is cut from each structure around the reacting atoms, with H on its 9 cut bonds. A gas is its own cluster. Those runs are PySCF's, all-electron and scalar-relativistic (X2C), with density fitting and no counterpoise correction. The functionals are in x2c-TZVPPall with added diffuse functions, and the VV10 and rVV10 terms are evaluated on densities that were converged without them. CCSD(T) is on restricted Hartree–Fock orbitals in x2c-TZVPPall, with a frozen core, and without the empty natural orbitals that MP2 and HSE06 hardly fill. MP2 adds those orbitals and the step to x2c-QZVPPall with diffuse functions, without extrapolating. Whatever the cluster leaves out, such as most of a molecule's binding by dispersion, stays the hybrid's. As a test of the cut, the change from r²SCAN+rVV10 to HSE06-D3(BJ) in the barrier differs by 0.02 eV between cluster and slab, or 2% of that value. In six steps of deposition, ωB97M-V's values on a cluster lay a mean 0.07 eV (6%) from its values on the whole slab in our DFT code, mostly binding more, and 0.19 eV (25%) for one adsorption.", "zero_point_terms": "They are harmonic, from the vibrations of 10 atoms at and around the reacting bonds, with all the others held. DFT's are from central differences of 0.03 Å, which soften the turning of an X–H, so that a free H₂'s or HF's reads up to about 200i cm⁻¹. "}, "known_errors": ["Where 17 saddles from the same search were set against experiments, mostly for small molecules on silicon and metals, r²SCAN+rVV10's energy from the gas was off by 0.38 eV on average (70% of their mean size), and too low in 16. Against seven measured activation energies of eliminations from silanes, halodisilanes and germanes in the gas, r²SCAN+rVV10 with zero-point terms was off by 0.18 eV on average (8%), and missed our mark on the changes between like reactions (0.28 eV off, or about 100% of their mean size). On those molecules ωB97M-V (7%) and CCSD(T) (5%) met our marks. The highest step of one atom's removal didn't predict the measured activation energies of eight whole etches of Si and SiO₂, and missed our mark. Three of those, all by halogens or their atoms, had a stage for which no path to a stable product was found, and the other five were off by 0.8 eV on average (about 80%). These checks, and any counts of repeated searches, are from calculations in our DFT code, another code. The quickest 26 of 28 steps that were searched afresh in both codes had the same sort of outcome, though in one a search found only a part of the path. Their r²SCAN+rVV10 barriers and other energies differed by a mean 0.018 eV (under 2%), and by at most 0.05 eV but for two reaction energies (0.13 and 0.28 eV), whose searches probably found different products. The other 2 weren't compared.", "In a random 44 steps with a whole barrier, a harder search from another seed moved that by a mean 0.04 eV (3%), and lowered no highest saddle by over 0.05 eV, but in two it found only a barrier 0.3 or 0.5 eV (5 or 48%) higher. Of eight with a partial or stray path, it lowered one by 1.05 eV (75% of those barriers' mean). Of 11 with no barrier, it gave a saddle in one. ", "Energies are electronic ones, extrapolated to no smearing, with no zero-point, thermal or entropy terms and no spin–orbit coupling. They hold for this slab and coverage, and the slab's size wasn't varied for this case."], "reacting_bonds": {"mechanism_searched": "The reacting Si atom gains F, and the H atom from which it parts gains H. The proton goes by way of H₂O, which takes it and gives up one of its own.", "site_and_mechanism": "by a relay", "bonds_to_form": ["Si85–F121", "O123–H122", "H109–H124"], "bonds_to_break": ["F121–H122", "O123–H124", "Si85–H109"]}, "outcome": "One saddle was found on the path.", "values": [{"quantity": "barrier", "definition": "The energy of the saddle less that of the path's start.", "eV": {"r²SCAN+rVV10": 1.36, "CCSD(T) on a cluster": 1.67, "HSE06-D3(BJ)": 1.51, "rev-vdW-DF2": 1.38, "RPBE": 1.88, "ωB97M-V on a cluster": 1.55}, "agreement": "The slab's 3 methods with dispersion span 0.15 eV, or 11% of r²SCAN+rVV10's value.", "zero_point_term_to_add_eV": {"r²SCAN+rVV10": -0.01}}, {"quantity": "saddle's energy from the gas", "definition": "The energy of the saddle less that of the reactants apart. It's negative where the saddle lies below the gas's level.", "eV": {"r²SCAN+rVV10": 0.71, "CCSD(T) on a cluster": 1.1, "HSE06-D3(BJ)": 0.87, "rev-vdW-DF2": 0.77, "RPBE": 1.59, "ωB97M-V on a cluster": 0.95}, "agreement": "The slab's 3 methods with dispersion agree on the sign, and span 0.16 eV, or 23% of r²SCAN+rVV10's value. RPBE, without dispersion, has the same sign as r²SCAN+rVV10.", "zero_point_term_to_add_eV": {"r²SCAN+rVV10": 0.13}}, {"quantity": "reverse barrier", "definition": "The energy of the saddle less that of the path's end.", "eV": {"r²SCAN+rVV10": 2.33, "CCSD(T) on a cluster": 2.62, "HSE06-D3(BJ)": 2.32, "rev-vdW-DF2": 2.28, "RPBE": 2.74, "ωB97M-V on a cluster": 2.49}, "agreement": "The slab's 3 methods with dispersion span 0.05 eV, or 2% of r²SCAN+rVV10's value.", "zero_point_term_to_add_eV": {"r²SCAN+rVV10": 0.17}}, {"quantity": "adsorption energy", "definition": "The energy of the path's start less that of the reactants apart. It's negative where the gas binds, before it reacts. Only places near the reacting sites were searched.", "eV": {"r²SCAN+rVV10": -0.66, "CCSD(T) on a cluster": -0.57, "HSE06-D3(BJ)": -0.64, "rev-vdW-DF2": -0.61, "RPBE": -0.28, "ωB97M-V on a cluster": -0.61}, "agreement": "The slab's 3 methods with dispersion agree on the sign, and span 0.05 eV, or 8% of r²SCAN+rVV10's value. RPBE, without dispersion, has the same sign as r²SCAN+rVV10.", "zero_point_term_to_add_eV": {"r²SCAN+rVV10": 0.13}}, {"quantity": "reaction energy", "definition": "The energy of the products apart less that of the reactants apart. It's negative where the step releases energy. The surface after was relaxed from this path's end, and may not be in its lowest form.", "eV": {"r²SCAN+rVV10": -1.39, "CCSD(T) on a cluster": -1.28, "HSE06-D3(BJ)": -1.18, "rev-vdW-DF2": -1.27, "RPBE": -1.12, "ωB97M-V on a cluster": -1.29}, "agreement": "The slab's 3 methods with dispersion agree on the sign, and span 0.21 eV, or 15% of r²SCAN+rVV10's value. RPBE, without dispersion, has the same sign as r²SCAN+rVV10.", "zero_point_term_to_add_eV": {"r²SCAN+rVV10": -0.13}}, {"quantity": "reaction energy before anything leaves", "definition": "The energy of the path's end less that of the reactants apart.", "eV": {"r²SCAN+rVV10": -1.62, "CCSD(T) on a cluster": -1.52, "HSE06-D3(BJ)": -1.45, "rev-vdW-DF2": -1.51, "RPBE": -1.14, "ωB97M-V on a cluster": -1.54}, "agreement": "The slab's 3 methods with dispersion agree on the sign, and span 0.17 eV, or 10% of r²SCAN+rVV10's value. RPBE, without dispersion, has the same sign as r²SCAN+rVV10.", "zero_point_term_to_add_eV": {"r²SCAN+rVV10": -0.04}}, {"quantity": "desorption energy of what leaves", "definition": "The energy of the products apart less that of the path's end. It includes the surface's relaxation afterwards, and no barrier to it was searched for.", "eV": {"r²SCAN+rVV10": 0.24, "CCSD(T) on a cluster": 0.24, "HSE06-D3(BJ)": 0.27, "rev-vdW-DF2": 0.24, "RPBE": 0.02, "ωB97M-V on a cluster": 0.25}, "agreement": "The slab's 3 methods with dispersion agree on the sign, and span 0.03 eV, or 13% of r²SCAN+rVV10's value.", "zero_point_term_to_add_eV": {"r²SCAN+rVV10": -0.09}}], "rate_constants": {"about": "log₁₀ of rates in s⁻¹ over one saddle at one site, by harmonic transition-state theory. Each takes its method's energies, and r²SCAN+rVV10's quantum vibrations of the atoms that the zero-point terms cover, with those under 50 cm⁻¹ raised to that. The spread is that of the methods with dispersion. It isn't the whole error, since tunnelling, other paths, anharmonic motion and the other atoms' entropy are left out. None is given where a barrier is too low for the theory, or from a molecule that the method binds by under 3kT. They haven't been checked against measurements, and aren't rates of growth or etching.", "tables": [{"of": "From the path's start over the saddle. The molecule can desorb instead, so this doesn't rank gases by how readily they react.", "rates": [{"celsius": 25, "log10_per_second": {"r²SCAN+rVV10": -12.0, "CCSD(T) on a cluster": -17.3, "HSE06-D3(BJ)": -14.6, "rev-vdW-DF2": -12.4, "RPBE": -20.8, "ωB97M-V on a cluster": -15.3}, "spread_in_decades": 5.3}, {"celsius": 250, "log10_per_second": {"r²SCAN+rVV10": -2.6, "CCSD(T) on a cluster": -5.6, "HSE06-D3(BJ)": -4.1, "rev-vdW-DF2": -2.8, "RPBE": -7.6, "ωB97M-V on a cluster": -4.5}, "spread_in_decades": 3.0}, {"celsius": 600, "log10_per_second": {"r²SCAN+rVV10": 2.3, "CCSD(T) on a cluster": 0.5, "HSE06-D3(BJ)": 1.4, "rev-vdW-DF2": 2.1, "RPBE": null, "ωB97M-V on a cluster": 1.2}, "spread_in_decades": 1.8}]}, {"of": "Backwards from the path's end over the saddle. The molecule can desorb instead, so this doesn't rank gases by how readily they react.", "rates": [{"celsius": 25, "log10_per_second": {"r²SCAN+rVV10": -32.4, "CCSD(T) on a cluster": -37.4, "HSE06-D3(BJ)": -32.3, "rev-vdW-DF2": -31.6, "RPBE": null, "ωB97M-V on a cluster": -35.2}, "spread_in_decades": 5.8}, {"celsius": 250, "log10_per_second": {"r²SCAN+rVV10": -15.3, "CCSD(T) on a cluster": -18.1, "HSE06-D3(BJ)": -15.2, "rev-vdW-DF2": -14.8, "RPBE": null, "ωB97M-V on a cluster": -16.8}, "spread_in_decades": 3.3}]}]}, "notes": ["A separate search over sites and conformers found no product of this equation alone that lies more than 0.05 eV below this path's."], "states": {"about": "All of these are r²SCAN+rVV10's, unless a key names another method. An atom's number is its place in the cell, and a bonded neighbour is any atom within about 1.3 times the sum of the covalent radii, which at a saddle can be a mere contact. Energies count from the surface before the step, with any arriving gas far away. An imaginary wavenumber is from DFT's curvature along a direction that the optimiser's model gave, so its size is roughly a lower limit. Stiff vibrations are the harmonic ones above 1300 cm⁻¹, of the atoms around the reacting bonds alone. A slab's gap and edges are those of the whole thin slab at its k-points, surface states and underside included, so they aren't the material's own. Where a molecule has no bound empty level, its LUMO is a state of its box. The dipole is the whole cell's, and is positive where its positive end is on top. Bader's charges are from VASP's smooth valence density, in basins that critic2 found, and in tests lay up to 0.23 e from those of our DFT code (about 6% of Si's, and 10% of H's). ", "in_order": [{"state": "the surface before the step", "is": "a minimum", "lengths_Å": {"Si85–H109": 1.49}, "stiff_vibrations_per_cm": [2177], "bonded_neighbours_Å": {"Si85": "H109 1.49, C82 1.88, C83 1.88, C73 1.88", "H109": "Si85 1.49"}, "bader_charges_e": {"Si85": 2.73, "H109": -0.65}, "gap_eV": {"r²SCAN+rVV10": 2.84, "HSE06-D3(BJ)": 3.44}, "band_edges_from_the_vacuum_eV": {"r²SCAN+rVV10": {"highest_filled": -6.13, "lowest_empty": -3.29}, "HSE06-D3(BJ)": {"highest_filled": -6.51, "lowest_empty": -3.07}}, "dipole_e_Å": -1.04}, {"state": "the first arriving gas", "is": "a molecule of HF", "lengths_Å": {"F121–H122": 0.92}, "stiff_vibrations_per_cm": [4055], "bonded_neighbours_Å": {"F121": "H122 0.92", "H122": "F121 0.92"}, "bader_charges_e": {"F121": -0.77, "H122": 0.77}, "homo_lumo_gap_eV": {"r²SCAN+rVV10": 9.72, "HSE06-D3(BJ)": 10.73}}, {"state": "the second arriving gas", "is": "a molecule of H₂O", "lengths_Å": {"O123–H124": 0.96}, "stiff_vibrations_per_cm": [1629, 3778, 3882], "bonded_neighbours_Å": {"O123": "H124 0.96, H125 0.96", "H124": "O123 0.96"}, "bader_charges_e": {"O123": -1.25, "H124": 0.62}, "homo_lumo_gap_eV": {"r²SCAN+rVV10": 7.19, "HSE06-D3(BJ)": 7.95}}, {"state": "the path's start", "is": "a minimum", "energy_eV": -0.66, "lengths_Å": {"Si85–F121": 3.89, "O123–H122": 1.63, "H109–H124": 2.61, "F121–H122": 0.95, "O123–H124": 0.97, "Si85–H109": 1.49}, "stiff_vibrations_per_cm": [1627, 2204, 3386, 3711, 3830], "bonded_neighbours_Å": {"Si85": "H109 1.49, C82 1.88, C83 1.88, C73 1.88", "H109": "Si85 1.49", "F121": "H122 0.95", "H122": "F121 0.95", "O123": "H125 0.96, H124 0.97", "H124": "O123 0.97"}, "bader_charges_e": {"Si85": 2.72, "H109": -0.64, "F121": -0.83, "H122": 0.78, "O123": -1.25, "H124": 0.64, "sum over the atoms from the gas": -0.02}, "gap_eV": {"r²SCAN+rVV10": 2.84, "HSE06-D3(BJ)": 3.44}, "dipole_e_Å": -1.16}, {"state": "the saddle", "is": "a saddle", "energy_eV": 0.71, "lengths_Å": {"Si85–F121": 1.84, "O123–H122": 1.09, "H109–H124": 1.45, "F121–H122": 1.3, "O123–H124": 1.03, "Si85–H109": 1.61}, "angles_deg": {"H122–F121–Si85": 112, "H109–Si85–F121": 76, "F121–H122–O123": 159, "H124–O123–H122": 92, "O123–H124–H109": 136, "Si85–H109–H124": 129}, "imaginary_wavenumber_per_cm": 383, "stiff_vibrations_per_cm": [1376, 1481, 1578, 1628, 2044, 2848, 3582], "bonded_neighbours_Å": {"Si85": "H109 1.61, F121 1.84, C83 1.90, C73 1.91, C82 1.97", "H109": "Si85 1.61", "F121": "Si85 1.84", "H122": "O123 1.09", "O123": "H125 0.98, H124 1.03, H122 1.09", "H124": "O123 1.03"}, "bader_charges_e": {"Si85": 2.81, "H109": -0.66, "F121": -0.84, "H122": 0.7, "O123": -1.26, "H124": 0.63}, "gap_eV": {"r²SCAN+rVV10": 2.8, "HSE06-D3(BJ)": 3.4}, "dipole_e_Å": -0.63}, {"state": "the path's end", "is": "a minimum", "energy_eV": -1.62, "lengths_Å": {"Si85–F121": 1.62, "O123–H122": 0.96, "H109–H124": 0.75, "F121–H122": 2.01, "O123–H124": 2.56, "Si85–H109": 5.84}, "stiff_vibrations_per_cm": [1632, 3747, 3856, 4339], "bonded_neighbours_Å": {"Si85": "F121 1.62, C73 1.86, C82 1.86, C83 1.86", "H109": "H124 0.75", "F121": "Si85 1.62", "H122": "O123 0.96", "O123": "H125 0.96, H122 0.96", "H124": "H109 0.75"}, "bader_charges_e": {"Si85": 2.91, "H109": -0.04, "F121": -0.87, "H122": 0.63, "O123": -1.25, "H124": 0.04}, "gap_eV": {"r²SCAN+rVV10": 2.82, "HSE06-D3(BJ)": 3.43}, "dipole_e_Å": -1.11}, {"state": "the surface after the step", "is": "a minimum", "lengths_Å": {"Si85–F121": 1.61}, "bonded_neighbours_Å": {"Si85": "F121 1.61, C73 1.86, C82 1.86, C83 1.86", "F121": "Si85 1.61"}, "bader_charges_e": {"Si85": 2.92, "F121": -0.86}, "gap_eV": {"r²SCAN+rVV10": 2.82, "HSE06-D3(BJ)": 3.42}, "band_edges_from_the_vacuum_eV": {"r²SCAN+rVV10": {"highest_filled": -6.31, "lowest_empty": -3.49}, "HSE06-D3(BJ)": {"highest_filled": -6.71, "lowest_empty": -3.29}}, "dipole_e_Å": -1.14}, {"state": "the first leaving gas", "is": "a molecule of H₂", "lengths_Å": {"H109–H124": 0.74}, "stiff_vibrations_per_cm": [4375], "bonded_neighbours_Å": {"H109": "H124 0.74", "H124": "H109 0.74"}, "bader_charges_e": {"H109": 0.03, "H124": -0.03}, "homo_lumo_gap_eV": {"r²SCAN+rVV10": 10.86, "HSE06-D3(BJ)": 11.46}}, {"state": "the second leaving gas", "is": "a molecule of H₂O", "lengths_Å": {"O123–H122": 0.96}, "stiff_vibrations_per_cm": [1638, 3783, 3887], "bonded_neighbours_Å": {"H122": "O123 0.96", "O123": "H125 0.96, H122 0.96"}, "bader_charges_e": {"H122": 0.61, "O123": -1.23}, "homo_lumo_gap_eV": {"r²SCAN+rVV10": 7.2, "HSE06-D3(BJ)": 7.96}}]}, "structures": {"about": "Positions in Å of the reacting groups and the atoms that hold them, with the vacuum along +z. The minima and saddles are r²SCAN+rVV10's. The slab is periodic in its plane, so two bonded atoms may be printed a cell apart.", "the path's start": "C73 -0.89 4.61 14.65; C82 -3.55 3.08 14.66; C83 -3.55 6.15 14.65; Si85 -2.66 4.61 15.27; H109 -2.66 4.63 16.76; F121 -2.76 3.05 18.83; H122 -2.06 3.68 18.96; O123 -0.84 4.74 19.14; H124 -0.66 5.24 18.33; H125 0.00 4.33 19.36", "the saddle": "C73 -0.87 4.60 14.67; C82 -3.53 3.12 14.69; C83 -3.57 6.16 14.66; Si85 -2.62 4.70 15.42; H109 -2.03 5.74 16.50; F121 -3.00 3.92 17.04; H122 -2.12 4.22 17.95; O123 -1.29 4.74 18.43; H124 -1.29 5.48 17.71; H125 -0.50 4.20 18.23", "the path's end": "C73 -0.89 4.61 14.65; C82 -3.55 3.08 14.65; C83 -3.55 6.15 14.66; Si85 -2.66 4.61 15.22; H109 -0.24 8.02 19.30; F121 -2.66 4.61 16.84; H122 -1.40 4.62 18.39; O123 -0.66 4.76 18.99; H124 -0.30 7.27 19.27; H125 -0.82 4.16 19.73"}, "notes_on_the_results": {"doubts": ["It ends on a hexagonally stacked bilayer, which is one of this polytype's two sorts of terrace."]}, "run_times": ["search for the step's paths with the learned potential PET-MAD and D3(BJ) (125 atoms): 2,000 s on 16 vCPUs (AMD EPYC).", "starts for a second search with the learned potential PET-MAD and D3(BJ) (125 atoms): 408 s on 8 vCPUs (AMD EPYC).", "searches for saddles and their ends with a learned potential, and not DFT (125 atoms): 67 s on one shared H100.", "single points on a second search's paths with the learned potential PET-MAD and D3(BJ) (125 atoms): 37 s on 4 vCPUs (AMD EPYC).", "search for the lowest product with the learned potential PET-MAD and D3(BJ), 2 runs (122 to 125 atoms): 155 to 201 s each on 16 vCPUs (AMD EPYC, Intel Xeon).", "first guesses at the step's saddles with the learned potential PET-MAD and D3(BJ) (122 atoms): 516 s on 16 vCPUs (Intel Xeon).", "relaxations with a learned potential, and not DFT (120 atoms): 17 s on one shared H100.", "checks of the proposed structures with the learned potential PET-MAD and D3(BJ) (122 atoms): 43 s on 8 vCPUs (AMD EPYC).", "single points of a molecule or a capped cluster in HSE06-D3(BJ), ωB97M-V, r²SCAN+rVV10, in a triple-zeta basis, in PySCF, 9 runs (2 to 19 atoms): 5 to 166 s each on 8 vCPUs (AMD EPYC, Intel Xeon).", "CCSD(T) of a molecule or a capped cluster in a triple-zeta basis, with MP2 in a quadruple-zeta one, in PySCF, 9 runs (2 to 19 atoms): 6 to 380 s each on 8 vCPUs (AMD EPYC, Intel Xeon)."]}